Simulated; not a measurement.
{"formula": "Mo2N", "space_group": "I4_1/amd", "property": "the elastic constants, and the bulk, shear and Young's moduli, in a hybrid", "method": {"name": "small strains in a hybrid, starting from the crystal as relaxed in PBE0", "program": "dft", "run_in": "PBE0", "as_run": ["The DFT code strained the relaxed crystal in PBE0. Its stresses are corrected for a coarse k-mesh by runs of r²SCAN. r²SCAN has next to no gap there, so a second coarse mesh checks that correction. With unscreened exchange a metal's shear constants may be further off."], "in_general": "The crystal is strained slightly along each independent direction, in the hybrid that relaxed it and its own magnetic order. Each cell's atoms are relaxed on a coarse k-mesh, and r²SCAN's change of stress on a fine one corrects for that, except in a magnetic or correlated insulator, or where a strain nearly closes r²SCAN's gap. The moduli are Hill's means at 0 K. The DFT code relaxes the crystal and each strained cell's atoms, and gives the stresses. Our own scripts combine them and fit the constants.", "caveats": ["Those differ slightly, which adds to the error of any difference between the runs, and can by itself fail a check."]}, "caution": "Some of these results are doubtful; see the notes after them.", "values": {"bulk_modulus_in_GPa": 342, "shear_modulus_in_GPa": 114, "Young's_modulus_in_GPa": 308}, "structure": {"origin_choice": 2, "cell": {"a": 4.221, "c": 7.889}, "sites": [["Mo", "8e", 0, 0.25, 0.1377], ["N", "4a", 0, 0.75, 0.125]], "relaxed_in": "PBE0", "starting_structure": "a measured one from the Crystallography Open Database"}, "notes_on_the_results": {"notes": ["The DFT code strained the relaxed crystal in PBE0. Its stresses are corrected for a coarse k-mesh by runs of r²SCAN. r²SCAN has next to no gap there, so a second coarse mesh checks that correction. With unscreened exchange a metal's shear constants may be further off.", "Elastic constants in GPa (atoms relaxed under strains of about 2%, x along a and y in the plane of a and b): C₁₁ = 616, C₁₂ = 170, C₁₃ = 276, C₃₃ = 420, C₄₄ = 72.6, C₆₆ = 178.", "A polycrystal, by Hill's mean: bulk modulus 342 GPa, shear modulus 114 GPa, Young's modulus 308 GPa, Poisson's ratio 0.35.", "The constants are rough, as the different strains' results disagree by up to 36 GPa.", "A strain moves atoms by up to 0.08 Å, so a constant may depend on the strain's size.", "With 245 k-points on the coarse mesh in place of 216, the bulk and shear moduli are 341 and 116 GPa, and single strains' stiffnesses move by up to 13%.", "Held at PBE0's lattice and not its own, and with its atoms relaxed, r²SCAN gives a bulk modulus of 349 GPa and a shear modulus of 99.2 GPa."], "on_the_method": {"caveats": ["The constants are rough, as the different strains' results disagree by up to 36 GPa.", "With 245 k-points on the coarse mesh in place of 216, the bulk and shear moduli are 341 and 116 GPa, and single strains' stiffnesses move by up to 13%."]}}, "run_times": {"this_calculation": ["r²SCAN relaxation in a fixed cell for the elastic constants, 5 runs (6 atoms, 16×16×16 k-mesh): from 19 s (3 steps) to 88 s (9 steps) on 16 vCPUs, summing to 3.9 min.", "PBE0 relaxation in a fixed cell for the elastic constants, 4 runs (6 atoms, 6×6×6 k-mesh): from 51 s (4 steps) to 3.0 min (10 steps) on 16 vCPUs (AMD EPYC), summing to 7.3 min.", "r²SCAN single point for the elastic constants, 8 runs (6 atoms): from 3 s (6×6×6 k-mesh) to 4 s (245 k-points) on 4 vCPUs (AMD EPYC), summing to 27 s.", "r²SCAN single point for the elastic constants, 4 runs (6 atoms, 16×16×16 k-mesh): 7 to 13 s each on 16 vCPUs, summing to 42 s.", "PBE0 single point for the elastic constants, 4 runs (6 atoms, 245 k-points): 38 s to 24 min each on 16 vCPUs, summing to 26 min.", "Together these used 10 vCPU-hours."]}}